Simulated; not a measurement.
{"formula": "LaMg9Pt2", "space_group": "I4_1/amd", "property": "optical response and colour of a metal", "method": {"name": "r²SCAN", "program": "dft", "known_error": "In our tests on 21 metals, its reflectance near 633 nm missed the measured one by 4 percentage points in the median, but by 19 to 28 in copper, TiN and AuAl₂, and in an earlier test by 38 in VN."}, "notes": ["The spectrum is that of independent particles, without local fields or spin–orbit coupling. The free electrons' damping isn't calculated, but taken as 0.1 eV. The transitions between bands are smeared by 0.1 eV, and their lifetimes, which would smooth peaks and dips, are left out.", "A reflectance is a flat surface's at normal incidence, and the colour is that of its mirror reflection in daylight. They and ε are means over polarisations. The film is free-standing and has that mean ε, and the sunlight is AM1.5G. The sphere is far smaller than the wavelength, and a value for a range is a mean over photon energy.", "r²SCAN misplaces the f levels of La, so the transitions from or to them are unreliable.", "The lowest plasmon is taken as the first energy at which ε₁ rises through zero with an ε₂ under 2, or under 5 if that zero is sharp. The strongest peak of energy loss can lie far higher. Over 8 eV ε₁ often grazes zero, so the plasmon can be many eV wide, and another zero could have counted. Its energy hasn't been tested against measurement."], "structure": {"origin_choice": 2, "cell": {"a": 11.637, "c": 7.535}, "sites": [["La", "4a", 0, 0.75, 0.125], ["Mg", "4b", 0, 0.25, 0.375], ["Mg", "32i", 0.1225, 0.0521, 0.1935], ["Pt", "8d", 0, 0, 0.5]], "relaxed_in": "r²SCAN", "starting_structure": "a calculated one from the Alexandria database"}, "values": {"unscreened_plasma_energy_of_free_electrons_eV": 2.89, "least_unscreened_plasma_energy_over_polarisations_eV": 2.57, "polarisation_of_plasmon_and_onset": "across c", "lowest_plasmon_eV": 11.06, "interband_onset_eV": null, "reflectance_percent": {"450 nm": 60, "550 nm": 67, "633 nm": 70, "650 nm": 71}, "permittivity_at_633_nm": {"ε1": -13, "ε2": 14}, "interband_ε2": {"0.5 eV": 122, "0.75 eV": 71, "1 eV": 48, "1.25 eV": 34, "1.5 eV": 25, "2 eV": 14, "3 eV": 8.1, "5 eV": 3.7}, "plasmonic_quality_−ε1/ε2_at_633_nm": 0.88, "colour_CIELAB": {"L*": 85, "a*": 0, "b*": 6, "C*": 6}, "sunlight_absorbed_by_an_opaque_piece_percent": 30, "daylight_through_a_10_nm_film_percent": 30, "width_of_hyperbolic_range_eV": 0.0, "absorption_of_a_small_sphere_in_water_um2_per_um3": {"400 to 700 nm": 22, "700 to 1350 nm": 3.7}, "mean_interband_ε2_from_800_to_2500_nm": 54}, "ground_state": {"method": "r²SCAN", "program": "dft", "energy_above_hull_meV_per_atom": 44, "magnetic_order": "none"}, "notes_on_the_results": {"notes": ["The free electrons' plasma energy is 2.89 eV (3.0 across c and 2.6 along c). The plasmon is given for light polarised across c, where the crystal conducts best. With the transitions between bands, the lowest plasmon lies at 11.06 eV, where that polarisation's ε₁ rises through zero and ε₂, with the free electrons' part, is 0.72.", "For light polarised across c, the ε₂ of the transitions between bands is already over 1 at 0.3 eV, the lowest energy that is looked at, so no onset is given. A clear window, in which it stays under 1 just above the plasmon, is looked for only where the plasmon lies under 5 eV.", "At 633 nm, depending on the polarisation, it reflects 71% across c and 67% along c, a contrast of 4 points.", "The absorption of a small sphere of it in water has no strong, clear peak between 0.5 and 5 eV, but rises to 145 μm² per μm³ by 5 eV. The sphere's plasmon needs ε₁ near −3.5 and a small ε₂."]}, "run_times": {"this_property": ["r²SCAN single point with independent-particle optics (24 atoms, 160 k-points, 80-point k-mesh for the optics, 327 bands, k·p interpolation between the k-points): 2.6 min on 16 vCPUs (Intel Xeon)."]}}